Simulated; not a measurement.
{"formula": "BaAu2GeTe2S2", "space_group": "C2", "property": "Mössbauer parameters", "of": {"nucleus": "197Au"}, "method": {"name": "r²SCAN+rVV10", "program": "dft", "known_error": "Those of linear gold(I) were 11 to 38% too small, and those of square-planar gold(III) up to 1.9 mm/s off, most of all where the measured one is near zero."}, "notes": ["Spin–orbit coupling is left out, which can move the gradients at and beside Au and Te. In our tests it moved some heavy elements' by next to nothing, and Bi's in Bi₂Se₃ by over half.", "The remaining notes are on the crystal's structure and ground state.", "Without spin–orbit coupling, a narrow gap in r²SCAN+rVV10 of a compound of Sb, Te, Hg or Tl can be too wide as well as too narrow."], "values": {"sites": {"Au1": {"isomer_shift_mm_per_s": null, "quadrupole_splitting_mm_per_s": -4.14, "Vzz_1e21_V_per_m2": -39.0, "asymmetry": 0.06, "Vzz_axis": "towards a neighbouring S"}, "Au2": {"isomer_shift_mm_per_s": null, "quadrupole_splitting_mm_per_s": -4.42, "Vzz_1e21_V_per_m2": -41.5, "asymmetry": 0.15, "Vzz_axis": "towards a neighbouring Te"}}}, "structure": {"cell": {"a": 10.332, "b": 8.424, "c": 6.775, "beta": 127.82}, "sites": [["Ba", "2a", 0, 0, 0], ["Au", "2b", 0, 0.3296, 0.5], ["Au", "2b", 0, 0.6792, 0.5], ["Ge", "2a", 0, 0.4719, 0], ["Te", "4c", 0.1936, 0.6567, 0.3802], ["S", "4c", 0.1536, 0.3227, 0.9394]], "relaxed_in": "r²SCAN+rVV10", "starting_structure": "a calculated one from the Open Quantum Materials Database"}, "ground_state": {"method": "r²SCAN+rVV10", "program": "dft", "energy_above_hull_meV_per_atom": 119, "magnetic_order": "none"}, "notes_on_the_results": {"notes": ["The parameters are for atoms at rest. Velocities are for the γ ray of 77.3 keV. The splitting has the sign of eQVzz, for the ground level's tabulated quadrupole moment Q of +547 mb (Stone, IAEA, INDC(NDS)-0833, 2021). A site's number counts its element's sites in the structure's order.", "At Au1 the isomer shift comes out as +1.19 mm/s.", "At Au2 the isomer shift comes out as +2.31 mm/s.", "By Löwdin's projections in the DFT code, Au1's d orbitals hold 9.69 electrons, and dxy + dx²−y² − (dxz + dyz)/2 − dz² is +0.19, with z along the axis of Vzz; Au2's d orbitals hold 9.77 electrons, and dxy + dx²−y² − (dxz + dyz)/2 − dz² is +0.15, with z along the axis of Vzz. These counts move charge from anions to cations, so they compare only between sites with like neighbours, and to about 0.03 electron. A positive imbalance makes Vzz more positive, but uneven p orbitals, which aren't counted, often outweigh it.", "The isomer shift is against a source in Pt, from the density at the nucleus by a straight line that is fitted to the measured shifts of 12 sites. It misses those by nearly a fifth of their range, so the shift isn't given as a value.", "The remaining notes are on the crystal's structure and ground state.", "We don't give the band gap with spin–orbit coupling, which is in doubt."]}, "run_times": {"this_property": ["r²SCAN+rVV10 single point with electric field gradients (8 atoms, 180 k-points): 56 s on 4 vCPUs (Intel Xeon).", "r²SCAN+rVV10 single point (8 atoms, 180 k-points): 46 s on 4 vCPUs (AMD EPYC).", "Together these used 6.8 vCPU-minutes."]}}